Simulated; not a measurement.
{"formula": "TlAgTe", "space_group": "Pnma", "property": "point defect", "of": {"defect": "Fe on Ag's site"}, "method": {"name": "HSE06 supercell at one k-point, with the atoms held where r²SCAN+rVV10 left them after a search in PBEsol, and corrected for its size", "program": "VASP 6.6.1, with our DFT code for the band gap and the permittivities, our DFT code for the step to the valence-band top, and pydefect 0.10.1 for the correction", "known_error": "Twelve levels of V to Ni in five semiconductors, none an oxide or halide, lay 0.2 eV too near the valence band on average and up to 0.75. Any check of this hybrid's levels against measurement, here or in the notes, used r²SCAN's step from the supercell's highest filled level to the valence-band top. None was repeated with the hybrid's own step, which is used here. That step is calculated in our DFT code, and is taken to be the same in VASP. At its one k-point the perfect supercell has relaxed to a structure that differs by 0.08 Å (root mean square) from the crystal's own cell. The band edges are that cell's, and the supercell's may differ, so the levels' places in the gap are less sure."}, "notes": ["Charges from +3 to −3 were calculated, in a supercell of 48 atoms whose images lie 11.7 Å apart. There, at one mean-value k-point, away from Γ, VASP relaxed 43 defect structures with PBEsol, and then, with r²SCAN+rVV10, the best at each charge that the defect held. A relaxation stops, often at its first step in the second functional, once it is predicted to gain under 4 meV more in the first or 8 meV in the second, and that gain is counted. One that runs out of steps may have up to 50 meV left. The size correction (after Kumagai and Oba) uses a static permittivity of 30 to 44 by axis.", "Where Fe has a partly filled d or f shell, its levels are less sure, since its structures and spins come from semilocal functionals, and a hybrid too can misplace such a shell.", "Only the nearest neighbours are listed, so longer bonds may be left out.", "The remaining notes are on the crystal's structure and ground state.", "r²SCAN+rVV10 puts Cu's and Ag's filled d levels too high, so such a compound's gap is typically 0.6 to 1.1 eV too narrow, and can close.", "With spin–orbit coupling a gap in r²SCAN+rVV10 is usually too narrow, so it needn't be nearer the real one than the gap without."], "values": {"host_band_gap_eV": 1.08, "stable_charges": [1, 0], "transition_levels": [{"charges": "+1/0", "above_valence_band_eV": 1.02, "below_conduction_band_eV": 0.06}]}, "structure": {"cell": {"a": 8.696, "b": 4.885, "c": 7.823}, "sites": [["Tl", "4c", 0.0144, 0.25, 0.1761], ["Ag", "4c", 0.335, 0.25, 0.916], ["Te", "4c", 0.1842, 0.25, 0.6013]], "relaxed_in": "r²SCAN+rVV10", "starting_structure": "a measured one from the Crystallography Open Database"}, "ground_state": {"method": "r²SCAN+rVV10", "program": "our DFT code", "energy_above_hull_meV_per_atom": 0, "magnetic_order": "none"}, "notes_on_the_results": {"notes": ["VASP then ran HSE06 on six of the defect's structures and on the perfect cell, with the atoms held. Those are the states that were stable in r²SCAN or might become so, with any other spin that lay lowest in PBEsol but that neither of the two could hold, and the hybrid hasn't tested any other charge. The valence-band top is the perfect cell's highest level, moved by HSE06's own step from its k-point to the true top, and the gap of 1.1 eV is HSE06's by our DFT code. These values leave out spin–orbit coupling, which narrows the ground state's gap by 0.25 eV. The step from the perfect cell's highest filled level to the valence-band top is 0.26 eV, by two HSE06 runs in our DFT code on r²SCAN+rVV10's structures: the perfect supercell at its one k-point, and the crystal's own cell on a k-mesh. Having only one k-point shifts that level, usually downwards through the exact exchange, and counting the step from it cancels that error.", "As the Fermi level rises through the gap, the defect's charge goes from +1 to 0. (+1/0) lies 1.02 eV above the valence-band top and 0.06 eV below the conduction-band bottom. No negative state was found to be stable in the gap.", "Counting from the valence-band top, the study from r²SCAN+rVV10's energies, in the same gap, has (+2/+1) at 0.10 eV; (+1/0) at 0.82 eV.", "At a charge of +1, with four unpaired electrons and 95% of the atoms' spin on one Fe, it has 4 Te at 2.70 to 2.74 Å and 2 Tl at 3.39 to 3.50 Å, where Ag had 4 Te at 2.79 to 3.04 Å and 2 Tl at 3.35 Å. At a charge of 0, with three unpaired electrons and 97% of the atoms' spin on one Fe, it has 4 Te at 2.69 to 2.78 Å and 2 Tl at 3.25 to 3.39 Å, where Ag had 4 Te at 2.79 to 3.04 Å and 2 Tl at 3.35 Å.", "In HSE06 some of the charge is in a band at a charge of +3, −1 and −3, so those are left out."]}, "run_times": {"this_property": ["Our DFT code, r²SCAN single point, 2 runs (12 atoms): 9 s (45 k-points) and 13 s (128 k-points) on 4 vCPUs (Intel Xeon 6975P-C).", "Our DFT code, r²SCAN single point with band energies, 5 runs (12 atoms, 72 k-points): from 12 s (bands at 10 k-points) to 38 s (bands at 87 k-points) on 4 vCPUs, summing to 1.9 min.", "Our DFT code, HSE06 single point with band energies (12 atoms, 54 k-points, bands at 8 k-points): 5.2 min on 16 vCPUs (AMD EPYC).", "Our DFT code, HSE06 single point (12 atoms, 54 k-points): 2.1 min on 16 vCPUs (AMD EPYC).", "Our DFT code, r²SCAN single point with band energies (12 atoms, 72 k-points, bands at 4 k-points): 17 s on 4 vCPUs (AMD EPYC).", "Our DFT code, r²SCAN DFPT Γ-point phonons, permittivity and Born charges with their ground state (12 atoms, 72 k-points, 270-point k-mesh for the density and further k-points of its own for the field's response): 3.3 min on 16 vCPUs (AMD EPYC).", "pydefect, finite-size charge corrections, 50 runs: 2 to 3 s each on 4 vCPUs, summing to 2.0 min.", "Our DFT code, HSE06 single point of the perfect supercell for the step to the valence-band top (48 atoms, 1 k-point): 36 s on 16 vCPUs (Intel Xeon).", "Our DFT code, HSE06 single point with band edges for the step to the valence-band top (12 atoms, 60 k-points): 36 s on 16 vCPUs (Intel Xeon).", "Its runs, timed or not, include those on the perfect crystal, and the semilocal search for the defect's structures."]}}